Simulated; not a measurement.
{"formula": "CsBi2", "space_group": "Fd-3m", "property": "relaxed structure and ground state", "method": {"name": "BEEF-vdW", "program": "VASP 6.6.1", "in_general": "The crystal is relaxed with density functional theory in VASP, a plane-wave PAW code, using BEEF-vdW, a nonlocal van der Waals functional that was trained on molecules, solids and surfaces, with spin. DFT starts from a learned potential's guess (PET-MAD or PET-OMat) where that lies near the starting structure, and from the starting structure too where the guess goes far. A few collinear magnetic orders are tried wherever a moment survives, and the relaxation keeps the starting symmetry unless such an order lowers it. All this is at 0 K, for perfectly ordered crystals, without zero-point energy, spin–orbit coupling or a Hubbard U. VASP gives the energies, forces and stresses, and our own optimiser moves the atoms and the cell, with the stress corrected for the finite cutoff."}, "structure": {"origin_choice": 2, "cell": {"a": 9.971}, "sites": [["Cs", "8a", 0.125, 0.125, 0.125], ["Bi", "16d", 0.5, 0.5, 0.5]], "relaxed_in": "BEEF-vdW", "starting_structure": "a calculated one from the Materials Project", "before_relaxation": {"space_group": "Fd-3m", "origin_choice": 2, "cell": {"a": 9.759}, "sites": [["Cs", "8a", 0.125, 0.125, 0.125], ["Bi", "16d", 0.5, 0.5, 0.5]]}}, "values": {"volume_Å3_per_atom": 41.3, "density_g_per_cm3": 7.38, "formation_energy_eV_per_atom": -0.315, "band_gap_eV": 0.0, "magnetic_order": "none"}, "notes_on_the_results": {"notes": ["Relaxed CsBi₂: space group Fd-3m, 6 atoms in the primitive cell, 41.30 Å³ per atom, 7.38 g/cm³", "Neighbours: Cs has 12 Bi at 4.13 Å and 4 Cs at 4.32 Å. Bi has 6 Bi at 3.53 Å and 6 Cs at 4.13 Å.", "Formation energy: −0.315 eV per atom, from bcc Cs (space group Im-3m) and rhombohedral Bi (space group R-3m).", "The final k-mesh (8×8×8) was chosen by PBEsol single points in another DFT code, our DFT code, as the coarsest of those tried that came within 3 meV per atom and 0.03 GPa of a run with 24,389 points. A metal's energy can swing from one mesh to the next, so the next finer ones needn't come as near.", "Magnetism: no moments survive from a start with parallel spins.", "Band gap (BEEF-vdW): none, so it is a metal. The density of states at the Fermi level, averaged over about 0.1 eV, is 0.50 per eV per atom. It comes from the bands on a denser k-mesh, of about 3,000 points, which leaves it uncertain by about 5%."]}, "run_times": {"this_calculation": ["The learned potential PET-OMat, finite-difference Hessian to precondition DFT's relaxation, 2 runs (6 atoms): 7 to 10 s each on 4 vCPUs (AMD EPYC).", "Our DFT code, PBEsol single point, 5 runs (6 atoms): from 5 s (7×7×7 k-mesh) to 2.7 min (29×29×29 k-mesh) on 4 vCPUs (Intel Xeon), summing to 3.1 min."]}}